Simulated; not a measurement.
{"title": "HF splitting its H–F bond, from starts over GaF₂ and O, on bare amorphous InGaZnO₄ (after 2 HF)", "sort": "a cation's further halogenation", "process": "chemical etching, by neutral molecules or atoms in a vacuum, with no ions, light or solvent", "equation": "*GaF₂ + HF(g) → *GaF₂–F + H (on 1 O)", "notation": "A star marks an atom that is bound to the rest of the solid, a dot a dangling bond, and (g) one molecule or atom in the gas. A cation is written with every halogen that touches it, shared ones included, and without its other anions, so that isn't its valence.", "surface": "bare amorphous InGaZnO₄. The surface had already been through *Ga + *O + HF(g) → *Ga–F + *O–H. Then came *GaF + *O + HF(g) → *GaF–F + *O–H. Each earlier step gave the lowest such product that a search found, whatever its barrier.", "molecules": ["HF, hydrogen fluoride"], "series": [{"series": "A molecule parts over two of the surface's atoms (the etchant: HF; the proton's relay: none; the earlier steps: 2 × HF on one cation; the atoms to which its halves are drawn: a cation and O)", "what_changes": "the surface and its site", "here": "bare amorphous InGaZnO₄; Ga and O"}, {"series": "A molecule parts over two of the surface's atoms (the etchant: HF; the proton's relay: none; the surface: bare amorphous InGaZnO₄; the atoms to which its halves are drawn: Ga and O; the earlier steps' gas: HF)", "what_changes": "the number of earlier steps on that atom", "here": "2"}, {"series": "A molecule parts over two of the surface's atoms (the etchant: HX; the proton's relay: none; the surface: bare amorphous InGaZnO₄; the earlier steps: 2 × HX on one Ga; the atoms to which its halves are drawn: Ga and O)", "what_changes": "the halogen X", "here": "F"}], "method": {"slab": "The slab was cut from a glass that the learned potential PET-MAD-S 1.6 quenched from the melt, and that r²SCAN+rVV10 relaxed to zero stress. Its lower part is held, and carries three split water molecules. That potential placed the water, and annealed the slab, and r²SCAN+rVV10 then chose among several forms. For this record DFT relaxed all but the 49 held atoms of the slab's 97 (Ga₁₂In₁₂Zn₁₂H₈O₅₁F₂), in a periodic cell of 10.83 by 10.76 Å at 88° (1.16 nm²) that is 27.5 Å high.", "dft": "Plane-wave PAW DFT, with a cutoff of 570 eV (around which the plane waves fade out), the Γ point alone, Gaussian smearing of 0.01 eV and a dipole correction. Each gas is one molecule in a box, at the same cutoff. Structures were converged on r²SCAN+rVV10's own forces, to 0.03 eV/Å unless a doubt says otherwise, by our optimiser, in which a learned potential only chooses the next point. Each energy is then a single point with a search for lower electronic states, magnetic ones included. The values in HSE06-D3(BJ), rev-vdW-DF2, RPBE and ωB97M-V are such single points on r²SCAN+rVV10's structures, and not those methods' own minima or saddles. RPBE has no dispersion term, so can put a state that dispersion binds, as it does a large adsorbed molecule, far too high.", "search": "Paths were searched with the potential PET-MAD (PET-MAD-S 1.6, learned from r²SCAN without spin), with D3(BJ) added. From 4 choices of reacting atoms it relaxed 105 poses with the bonds half made, tried to climb from 12 of them to saddles, and drove the bonds from 10 other starts, and found 9 paths, repeats included. The choices were of these sorts: over two bonded atoms; over two atoms that aren't bonded. 4 of the lowest paths were then tried in DFT. The record gives one that runs downhill from the gas if there is one, and otherwise the lowest, preferring those without side reactions. Each saddle has a negative curvature in DFT, and was followed down on both sides. A lower path, or another reaction altogether, may exist. Any barrier between the gas and the path's start wasn't searched for in DFT. Beside those counts, a second search from 27 new starts, with another learned potential, offered DFT two further paths.", "zero_point_terms": "They are harmonic, from the vibrations of 12 atoms at and around the reacting bonds, with all the others held.", "warnings": "The optimiser's points go through the program's interface for dynamics, which can warn of a trajectory's energy whenever the search jumps to an unrelated structure. A real change of electronic state at a given structure shows against its single point, and is then listed as a doubt."}, "known_errors": ["This sort of step hasn't been checked against measurements. Where 17 saddles from the same search were set against experiments, mostly for small molecules on silicon and metals, r²SCAN+rVV10's energy from the gas was off by 0.38 eV on average (70% of their mean size), and too low in 16.", "In a random 44 steps with a whole barrier, a harder search from another seed moved that by a mean 0.04 eV (3%), and lowered no highest saddle by over 0.05 eV, but in two it found only a barrier 0.3 or 0.5 eV (5 or 48%) higher. Of eight with a partial or stray path, it lowered one by 1.05 eV (75% of those barriers' mean). Of 11 with no barrier, it gave a saddle in one. ", "Energies are electronic ones, extrapolated to no smearing, with no zero-point, thermal or entropy terms and no spin–orbit coupling. They hold for this slab and coverage, and the slab's size wasn't varied for this case.", "A surface that earlier steps prepared may not be in its lowest form. "], "doubts": ["This is one patch of 1.2 nm² of one glass, whose sites differ from each other and from other patches'.", "Some of these results are doubtful; see the notes after them."], "reacting_bonds": {"mechanism_searched": "The molecule's F goes to Ga. Its H is drawn towards O, but may end elsewhere.", "site_and_mechanism": "over two bonded atoms", "bonds_to_form": ["Ga84–F98"], "bonds_to_break": ["F98–H99"], "pairs_that_the_search_drew_together": ["O69–H99"], "bonds_free_to_break_or_stay": ["Ga84–O69"]}, "outcome": "One saddle was found on the path. The reacting atom loses a halogen on the way, so the path doesn't end in the named product. The lowest product found is another form of *GaF₂–F + H (on 1 O).", "values": [{"quantity": "barrier, on a path to another product", "definition": "The energy of the saddle less that of the path's start.", "eV": {"r²SCAN+rVV10": 0.52, "HSE06-D3(BJ)": 0.64, "RPBE": 0.59, "ωB97M-V": 0.65}, "zero_point_term_to_add_eV": {"r²SCAN+rVV10": -0.07}}, {"quantity": "saddle's energy from the gas, on a path to another product", "definition": "The energy of the saddle less that of the reactants apart. It's negative where the saddle lies below the gas's level.", "eV": {"r²SCAN+rVV10": -0.04, "HSE06-D3(BJ)": 0.12, "rev-vdW-DF2": 0.05, "RPBE": 0.3, "ωB97M-V": 0.16}, "agreement": "The slab's 4 methods with dispersion disagree on the sign, and span 0.20 eV. RPBE, without dispersion, has the opposite sign to r²SCAN+rVV10.", "zero_point_term_to_add_eV": {"r²SCAN+rVV10": 0.03}}, {"quantity": "reverse barrier, with further reactions", "definition": "The energy of the saddle less that of the path's end. It isn't that of the equation as written, since other bonds have changed too (in the path's end, Ga84–F94 parted).", "eV": {"r²SCAN+rVV10": 0.5, "HSE06-D3(BJ)": 0.64, "RPBE": 0.93, "ωB97M-V": 0.66}, "zero_point_term_to_add_eV": {"r²SCAN+rVV10": -0.08}}, {"quantity": "adsorption energy", "definition": "The energy of the path's start less that of the reactants apart. It's negative where the gas binds, before it reacts. Only places near the reacting sites were searched.", "eV": {"HSE06-D3(BJ)": -0.52, "rev-vdW-DF2": -0.51, "RPBE": -0.29, "ωB97M-V": -0.49}, "zero_point_term_to_add_eV": {"r²SCAN+rVV10": 0.09}}, {"quantity": "reaction energy, with further reactions", "definition": "The energy of the path's end less that of the reactants apart. It's negative where the step releases energy. The product is the minimum in which this path ends, and may not be the lowest. It isn't that of the equation as written, since other bonds have changed too (in the path's end, Ga84–F94 parted).", "eV": {"r²SCAN+rVV10": -0.54, "HSE06-D3(BJ)": -0.53, "rev-vdW-DF2": -0.51, "RPBE": -0.63, "ωB97M-V": -0.5}, "agreement": "The slab's 4 methods with dispersion agree on the sign, and span 0.04 eV, or 7% of r²SCAN+rVV10's value. RPBE, without dispersion, has the same sign as r²SCAN+rVV10.", "zero_point_term_to_add_eV": {"r²SCAN+rVV10": 0.11}}, {"quantity": "reaction energy to the lowest product found", "definition": "The energy of the same bond's splitting, to the lowest product found, which another step's search on this surface had reached, and DFT relaxed again here. No path to that product was calculated. This case's series take this value. Its route or site: over two bonded atoms. In it O69 is bonded to H99, Zn62 and Zn73; Ga84 is bonded to F98, O82, F94, F96 and O79; F98 is bonded to Ga84; H99 is bonded to O69. The lowest product also has Zn62–O69, In63–F94, Zn73–O82 and Ga81–O82 formed, and In31–F94, In63–O82, In64–O72, O69–Ga81, O69–Ga84, O72–Ga84 and Zn73–F94 parted, which its energy includes. In the lowest product the surface's protons have also moved (H95 from O82 to O72).", "eV": {"r²SCAN+rVV10": -0.92, "HSE06-D3(BJ)": -1.08, "rev-vdW-DF2": -0.96, "RPBE": -1.42, "ωB97M-V": -0.93}, "agreement": "The slab's 4 methods with dispersion agree on the sign, and span 0.16 eV, or 17% of r²SCAN+rVV10's value. RPBE, without dispersion, has the same sign as r²SCAN+rVV10."}], "states": {"about": "All of these are r²SCAN+rVV10's, unless a key names another method. An atom's number is its place in the cell, and a bonded neighbour is any atom within about 1.3 times the sum of the covalent radii, which at a saddle can be a mere contact. Energies count from the surface before the step, with any arriving gas far away. An imaginary wavenumber is from DFT's curvature along a direction that the optimiser's model gave, so its size is a lower limit. Stiff vibrations are the harmonic ones above 1300 cm⁻¹, of the atoms around the reacting bonds alone. A slab's gap and edges are those of the whole thin slab at its k-points, surface states and underside included, so they aren't the material's own. Where a molecule has no bound empty level, its LUMO is a state of its box. The dipole is the whole cell's, and is positive where its positive end is on top.", "in_order": [{"state": "the surface before the step", "is": "a minimum", "lengths_Å": {"Ga84–O69": 1.9}, "stiff_vibrations_per_cm": [3817], "bonded_neighbours_Å": {"O69": "Ga81 1.85, Ga84 1.90, Zn73 1.89", "Ga84": "O69 1.90, O72 1.93, O82 1.94, O79 1.98, F96 2.09, F94 2.21"}, "bader_charges_e": {"O69": -1.27, "Ga84": 2.0}, "gap_eV": {"r²SCAN+rVV10": 1.9, "HSE06-D3(BJ)": 3.05}, "band_edges_from_the_vacuum_eV": {"r²SCAN+rVV10": {"highest_filled": -6.69, "lowest_empty": -4.79}, "HSE06-D3(BJ)": {"highest_filled": -7.52, "lowest_empty": -4.47}}, "dipole_e_Å": -0.84}, {"state": "the arriving gas", "is": "a molecule of HF", "lengths_Å": {"F98–H99": 0.92}, "stiff_vibrations_per_cm": [4095], "bonded_neighbours_Å": {"F98": "H99 0.92", "H99": "F98 0.92"}, "bader_charges_e": {"F98": -0.72, "H99": 0.72}, "homo_lumo_gap_eV": {"r²SCAN+rVV10": 9.73, "HSE06-D3(BJ)": 10.74}}, {"state": "the path's start", "is": "a minimum", "lengths_Å": {"Ga84–F98": 3.43, "F98–H99": 0.96, "O69–H99": 1.57, "Ga84–O69": 1.95}, "stiff_vibrations_per_cm": [3168, 3681], "bonded_neighbours_Å": {"O69": "Ga81 1.87, Ga84 1.95, Zn73 1.91", "Ga84": "O82 1.92, O72 1.93, O69 1.95, O79 1.97, F96 2.12, F94 2.13", "F98": "H99 0.96", "H99": "F98 0.96"}, "bader_charges_e": {"O69": -1.29, "Ga84": 2.0, "F98": -0.78, "H99": 0.72, "sum over the atoms from the gas": -0.05}, "gap_eV": {"r²SCAN+rVV10": 1.89, "HSE06-D3(BJ)": 3.04}, "dipole_e_Å": -1.21}, {"state": "the saddle", "is": "a saddle", "energy_eV": -0.04, "lengths_Å": {"Ga84–F98": 2.09, "F98–H99": 1.2, "O69–H99": 1.15, "Ga84–O69": 2.08}, "angles_deg": {"H99–F98–Ga84": 73, "O69–Ga84–F98": 65}, "imaginary_wavenumber_per_cm": 319, "stiff_vibrations_per_cm": [1347, 1699, 3791], "bonded_neighbours_Å": {"O69": "H99 1.15, Ga81 1.89, Ga84 2.08, Zn73 1.91", "Ga84": "O82 1.89, O79 1.94, O72 2.03, O69 2.08, F96 1.99, F98 2.09", "F98": "H99 1.20, Ga84 2.09", "H99": "O69 1.15, F98 1.20"}, "bader_charges_e": {"O69": -1.3, "Ga84": 2.02, "F98": -0.76, "H99": 0.67, "sum over the atoms from the gas": -0.1}, "gap_eV": {"r²SCAN+rVV10": 1.87, "HSE06-D3(BJ)": 3.04}, "dipole_e_Å": -1.04, "other_bonds_since_the_reactants": "Ga84–F94 parted"}, {"state": "the path's end", "is": "a minimum", "energy_eV": -0.54, "lengths_Å": {"Ga84–F98": 1.76, "F98–H99": 2.45, "O69–H99": 0.97, "Ga84–O69": 2.1}, "stiff_vibrations_per_cm": [3743, 3772], "bonded_neighbours_Å": {"O69": "H99 0.97, Ga81 1.98, Ga84 2.10, Zn73 2.04", "Ga84": "F98 1.76, F96 1.91, O82 1.87, O79 1.93, O69 2.10", "F98": "Ga84 1.76", "H99": "O69 0.97"}, "bader_charges_e": {"O69": -1.26, "Ga84": 2.06, "F98": -0.75, "H99": 0.62, "sum over the atoms from the gas": -0.13}, "gap_eV": {"r²SCAN+rVV10": 1.91, "HSE06-D3(BJ)": 3.07}, "dipole_e_Å": -0.83, "other_bonds_since_the_reactants": "O72–Ga84 and Ga84–F94 parted"}]}, "structures": {"about": "Positions in Å of the reacting groups and the atoms that hold them, with the vacuum along +z. The minima and saddles are r²SCAN+rVV10's. The slab is periodic in its plane, so two bonded atoms may be printed a cell apart.", "the path's start": "O69 10.39 6.96 16.66; O72 11.70 4.16 14.44; Zn73 11.71 8.08 15.84; O79 8.94 5.12 15.68; Ga81 8.59 6.94 16.16; O82 12.66 5.37 16.50; Ga84 10.89 5.31 15.75; F94 11.59 6.72 14.32; F96 10.82 3.58 16.98; F98 11.70 6.71 18.78; H99 11.04 6.83 18.08", "the saddle": "O69 10.34 7.06 16.63; O72 11.60 4.19 14.63; Zn73 11.76 8.00 15.77; O79 8.89 5.03 15.89; Ga81 8.52 6.88 16.13; O82 12.61 5.30 16.70; Ga84 10.79 5.06 16.27; F94 11.70 6.82 14.22; F96 10.89 3.25 17.09; F98 10.42 5.53 18.27; H99 10.39 6.56 17.66", "the path's end": "O69 10.16 7.20 16.88; O72 11.85 4.03 14.21; Zn73 11.67 7.93 15.72; O79 8.80 5.04 16.19; Ga81 8.34 6.87 16.17; O82 12.19 5.36 16.77; Ga84 10.40 5.15 17.26; F94 11.61 6.78 14.22; F96 10.78 3.28 17.28; F98 9.98 5.46 18.94; H99 10.08 7.60 17.76"}, "notes_on_the_results": {"doubts": ["By the path's end, Ga84–F94 parted too. The search didn't ask for that, and the energies include it.", "On this path Ga84 moves by 1.6 Å and parts from O72 and F94, so the values include pulling it from its site. The molecule may split more easily in another way."]}, "run_times": ["search for the lowest product with the learned potential PET-MAD and D3(BJ), 2 runs (95 to 97 atoms): 320 to 346 s each on 16 vCPUs (AMD EPYC, Intel Xeon).", "r²SCAN+rVV10 relaxation, with the learned potential PET-MAD choosing the steps, 13 runs (93 to 99 atoms): 27 to 86 s each on 16 vCPUs (AMD EPYC, Intel Xeon).", "r²SCAN+rVV10 single point, with a search for lower electronic states, 16 runs (93 to 99 atoms): 43 to 168 s each on 16 vCPUs (AMD EPYC, Intel Xeon).", "r²SCAN+rVV10 relaxation of a molecule in the DFT code, with the learned potential PET-MAD choosing the steps (2 atoms): 11 s on 8 vCPUs (AMD EPYC).", "r²SCAN+rVV10 single point of a molecule in the DFT code, with a search for lower electronic states (2 atoms): 17 s on 8 vCPUs (AMD EPYC).", "relaxations with the learned potential PET-MAD and D3(BJ) (97 atoms): 129 s on 8 vCPUs (Intel Xeon).", "search for the step's paths with the learned potential PET-MAD and D3(BJ) (99 atoms): 1,657 s on 16 vCPUs (Intel Xeon).", "starts for a second search with the learned potential PET-MAD and D3(BJ) (99 atoms): 164 s on 8 vCPUs (Intel Xeon).", "searches for saddles and their ends with a learned potential, and not DFT (99 atoms): 124 s on one shared H100.", "single points on a second search's paths with the learned potential PET-MAD and D3(BJ) (99 atoms): 85 s on 4 vCPUs (Intel Xeon).", "r²SCAN+rVV10 search for saddles and their ends in the DFT code, with the learned potential PET-MAD choosing the steps (99 atoms): 532 s on 16 vCPUs (AMD EPYC).", "rev-vdW-DF2 single point, with a search for lower electronic states, 2 runs (97 to 99 atoms): 39 to 72 s each on 16 vCPUs (AMD EPYC, Intel Xeon).", "RPBE single point, with a search for lower electronic states, 2 runs (97 to 99 atoms): 26 to 49 s each on 16 vCPUs (AMD EPYC, Intel Xeon).", "HSE06-D3(BJ) single point, with a search for lower electronic states (99 atoms): 19 s on one H100.", "ωB97M-V single point, with a search for lower electronic states (99 atoms): 36 s on one H100.", "rev-vdW-DF2 single point of a molecule in the DFT code, with a search for lower electronic states (2 atoms): 9 s on 8 vCPUs (AMD EPYC).", "RPBE single point of a molecule in the DFT code, with a search for lower electronic states (2 atoms): 6 s on 8 vCPUs (AMD EPYC).", "HSE06-D3(BJ) single point of a molecule in the DFT code, with a search for lower electronic states (2 atoms): 12 s on 8 vCPUs (AMD EPYC).", "ωB97M-V single point of a molecule in the DFT code, with a search for lower electronic states (2 atoms): 30 s on 8 vCPUs (AMD EPYC).", "HSE06-D3(BJ) single point, with a search for lower electronic states (97 atoms): 13 s on one H200.", "ωB97M-V single point, with a search for lower electronic states (97 atoms): 21 s on one H200.", "rev-vdW-DF2 single points on 3 structures in the DFT code, with a search for lower electronic states (99 atoms): 205 s on 16 vCPUs (AMD EPYC).", "RPBE single points on 3 structures in the DFT code, with a search for lower electronic states (99 atoms): 74 s on 16 vCPUs (AMD EPYC).", "HSE06-D3(BJ) single points on 3 structures in the DFT code, with a search for lower electronic states (99 atoms): 38 s on one H200.", "ωB97M-V single points on 3 structures in the DFT code, with a search for lower electronic states (99 atoms): 65 s on one H200.", "r²SCAN+rVV10 force constants by finite differences in the DFT code, 4 runs (97 to 99 atoms): 449 to 1,428 s each on 16 vCPUs (AMD EPYC, Intel Xeon).", "r²SCAN+rVV10 force constants by finite differences in the DFT code (2 atoms): 25 s on 8 vCPUs (AMD EPYC)."]}